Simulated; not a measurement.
{"formula": "Sr3As4", "space_group": "Fdd2", "property": "point defect", "of": {"defect": "N on As's site", "site": ["As", "16b", 0.0859, 0.3299, 0.4811]}, "method": {"name": "HSE06 supercell at one k-point, with the atoms held where r²SCAN+rVV10 left them after a search in PBEsol, and corrected for its size", "program": "VASP 6.6.1, with our DFT code for the band gap and the permittivities, and pydefect 0.10.1 for the correction", "known_error": "This sort of defect wasn't checked systematically, but donors' levels deeper than 0.1 eV were 0.3 eV from measured ones on average, and anion vacancies' 0.5 eV; it binds localised holes less deeply than our study in r²SCAN, by up to 2 eV in the widest gaps."}, "notes": ["Charges from +2 to −2 were calculated, in a supercell of 56 atoms whose images lie 12.0 Å apart. There, at one mean-value k-point, away from Γ, VASP relaxed 17 defect structures with PBEsol, and then, with r²SCAN+rVV10, the best at each charge that the defect held. A relaxation stops, often at its first step in the second functional, once it is predicted to gain under 4 meV more in the first or 8 meV in the second, and that gain is counted. One that runs out of steps may have up to 50 meV left. The size correction (after Kumagai and Oba) uses a static permittivity of 13.5 to 18.7 by axis. Of two sites it is on the one that is lowest at a charge of 0, by 0.65 eV in PBEsol. Its other charges were started only there, and on another site its levels may differ.", "An electron that might trap itself beside it wasn't sought. Only the nearest neighbours are listed, so longer bonds may be left out."], "caution": "The crystal's structure or ground state is in some doubt; see the notes after the results.", "values": {"host_band_gap_eV": 1.14, "stable_charges": [1, 0], "transition_levels": [{"charges": "+1/0", "above_valence_band_eV": 0.18, "below_conduction_band_eV": 0.96}]}, "structure": {"cell": {"a": 14.845, "b": 17.854, "c": 5.975}, "sites": [["Sr", "8a", 0, 0, 0], ["Sr", "16b", 0.002, 0.1672, 0.4745], ["As", "16b", 0.0859, 0.3299, 0.4811], ["As", "16b", 0.0859, 0.4978, 0.001]], "relaxed_in": "r²SCAN+rVV10", "starting_structure": "a measured one from the Crystallography Open Database"}, "ground_state": {"method": "r²SCAN+rVV10", "program": "our DFT code", "energy_above_hull_meV_per_atom": 0, "magnetic_order": "none"}, "notes_on_the_results": {"notes": ["VASP then ran HSE06 on three of the defect's structures and on the perfect cell, with the atoms held. Those are the states that were stable in r²SCAN or might become so, and the hybrid hasn't tested any other charge. The valence-band top is the perfect cell's highest level, moved by r²SCAN's step from its k-point to the true top, and the gap of 1.1 eV is HSE06's by our DFT code.", "As the Fermi level rises through the gap, the defect's charge goes from +1 to 0. (+1/0) lies 0.18 eV above the valence-band top and 0.96 eV below the conduction-band bottom. No negative state was found to be stable in the gap.", "Counting from the valence-band top, the study from r²SCAN+rVV10's energies, in the same gap, has (+1/0) at 0.23 eV. That study's energy at a charge of +1 isn't plain r²SCAN's, whose self-interaction tends to spread a carrier. The trapped hole's energy is taken from its orbital, as calculated in the same structure without that carrier.", "At a charge of 0, it has 1 As at 1.87 Å, where As had 1 As at 2.47 Å, and lies 0.8 Å off the site. At a charge of +1, with one unpaired electron and 77% of the atoms' spin on one N and one As, it has 1 As at 1.82 Å, where As had 1 As at 2.47 Å, and lies 0.9 Å off the site.", "The remaining notes are on the crystal's structure and ground state.", "At its size, the gap in r²SCAN+rVV10 is typically 20 to 40% too narrow, by our tests, and can be under half the real one."]}, "run_times": {"this_property": ["Our DFT code, r²SCAN single point, 2 runs (14 atoms): 14 s (24 k-points) and 41 s (160 k-points) on 4 vCPUs (AMD EPYC).", "Our DFT code, r²SCAN single point with band energies (14 atoms, 81 k-points, bands at 89 k-points): 86 s on 16 vCPUs (Intel Xeon).", "Our DFT code, r²SCAN single point with band energies, 2 runs (14 atoms): 36 s (75 k-points, bands at 4 k-points) and 38 s (81 k-points, bands at 18 k-points) on 4 vCPUs (AMD EPYC).", "Our DFT code, HSE06 single point with band energies (14 atoms, 45 k-points, bands at 3 k-points): 6.7 min on 16 vCPUs (Intel Xeon).", "Our DFT code, r²SCAN DFPT Γ-point phonons, permittivity and Born charges with their ground state (14 atoms, 81 k-points, further k-points of its own for the field's response): 3.0 min on 16 vCPUs (AMD EPYC).", "pydefect, finite-size charge corrections, 35 runs: 2 to 3 s each on 4 vCPUs, summing to 79 s.", "Its runs, timed or not, include those on the perfect crystal, and the semilocal search for the defect's structures."]}}